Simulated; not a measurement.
{"formula": "Sc2AgSe", "space_group": "Cmcm", "property": "optical response and colour of a metal", "method": {"name": "r²SCAN", "program": "dft", "known_error": "In our tests on 21 metals, its reflectance near 633 nm missed the measured one by 4 percentage points in the median, but by 19 to 28 in copper, TiN and AuAl₂, and in an earlier test by 38 in VN."}, "notes": ["The spectrum is that of independent particles, without local fields or spin–orbit coupling. The free electrons' damping isn't calculated, but taken as 0.1 eV. The transitions between bands are smeared by 0.1 eV, and their lifetimes, which would smooth peaks and dips, are left out.", "A reflectance is a flat surface's at normal incidence, and the colour is that of its mirror reflection in daylight. They and ε are means over polarisations. The film is free-standing and has that mean ε, and the sunlight is AM1.5G. The sphere is far smaller than the wavelength, and a value for a range is a mean over photon energy.", "r²SCAN puts the filled d bands of Ag too high, so any transitions from them begin too low, in a true metal by some tenths of an eV.", "The lowest plasmon is taken as the first energy at which ε₁ rises through zero with an ε₂ under 2, or under 5 if that zero is sharp. The strongest peak of energy loss can lie far higher. Over 8 eV ε₁ often grazes zero, so the plasmon can be many eV wide, and another zero could have counted. Its energy hasn't been tested against measurement."], "structure": {"cell": {"a": 3.805, "b": 21.878, "c": 3.97}, "sites": [["Sc", "4c", 0, 0.0701, 0.25], ["Sc", "4c", 0, 0.3182, 0.25], ["Ag", "4c", 0, 0.4553, 0.25], ["Se", "4c", 0, 0.193, 0.25]], "relaxed_in": "r²SCAN", "starting_structure": "a guess, made by putting other elements into a known structure and scaling its cell"}, "values": {"unscreened_plasma_energy_of_free_electrons_eV": 3.21, "least_unscreened_plasma_energy_over_polarisations_eV": 1.89, "polarisation_of_plasmon_and_onset": "along a", "lowest_plasmon_eV": 11.06, "interband_onset_eV": null, "reflectance_percent": {"450 nm": 35, "550 nm": 35, "633 nm": 46, "650 nm": 49}, "permittivity_at_633_nm": {"ε1": -2.1, "ε2": 7.9}, "interband_ε2": {"0.5 eV": 71, "0.75 eV": 41, "1 eV": 23, "1.25 eV": 19, "1.5 eV": 14, "2 eV": 7.6, "3 eV": 7.3, "5 eV": 5.9}, "plasmonic_quality_−ε1/ε2_at_633_nm": 0.27, "colour_CIELAB": {"L*": 68, "a*": 6, "b*": 3, "C*": 7}, "sunlight_absorbed_by_an_opaque_piece_percent": 47, "daylight_through_a_10_nm_film_percent": 49, "width_of_hyperbolic_range_eV": 0.0, "absorption_of_a_small_sphere_in_water_um2_per_um3": {"400 to 700 nm": 27, "700 to 1350 nm": 8.6}, "mean_interband_ε2_from_800_to_2500_nm": 30}, "ground_state": {"method": "r²SCAN", "program": "dft", "energy_above_hull_meV_per_atom": 37, "magnetic_order": "none"}, "notes_on_the_results": {"notes": ["The free electrons' plasma energy is 3.21 eV (3.9 along a, 1.9 along b and 3.5 along c). The plasmon is given for light polarised along a, where the crystal conducts best. That polarisation's ε₁ first rises through zero at 2.23 eV, but with an ε₂ of 5.4 that is too damped to count as a plasmon. The lowest zero that is sharp, or has little loss, is the plasmon at 11.06 eV.", "Up to 8 eV, the mean ε₂ of the transitions between bands has a local peak of 8.2 at 6.1 eV. For light polarised along a, the ε₂ of the transitions between bands is already over 1 at 0.3 eV, the lowest energy that is looked at, so no onset is given. A clear window, in which it stays under 1 just above the plasmon, is looked for only where the plasmon lies under 5 eV.", "At 633 nm, depending on the polarisation, it reflects 51% along a, 46% along b and 43% along c, a contrast of 8 points.", "Between 0.5 and 5 eV, a small sphere of it in water absorbs with its most prominent peak at 3.56 eV, where its cross-section for each volume is 40 μm² per μm³ and ε is 0.64 + 5.1i for the polarisation that absorbs most. The sphere's plasmon needs ε₁ near −3.5 and a small ε₂.", "From 6.12 eV to 6.62 eV, ε₁ is negative for one polarisation and positive for another, and that is the widest of several such stretches. But to count as hyperbolic it has to be larger in size than ε₂ in both, and no such range is 0.05 eV wide. Within that stretch it comes nearest at 6.24 eV, where ε is −0.49 + 7.4i along a, 2.0 + 7.6i along b and −1.2 + 7.5i along c."]}, "run_times": {"this_property": ["r²SCAN single point with independent-particle optics (8 atoms, 432 k-points, 128 bands, k·p interpolation between the k-points): 1.9 min on 4 vCPUs (AMD EPYC)."]}}